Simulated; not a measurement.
{"formula": "MoFe2Ni", "space_group": "I-4m2", "property": "magnetic moments under pressure", "method": {"name": "r²SCAN, from cells of slightly less and more volume with the shape and atoms relaxed, at 0 K", "program": "dft", "known_error": "In our tests of r²SCAN on three strongly magnetic metals, the net moment's fall with pressure was within 12% of the measured one in two of them, but three times too small in YFe₂, and in 29 crystals whose d ln m/d ln V was 1 or more, another meta-GGA found no magnetic order in half, and typically differed by a factor of two in the rest."}, "notes": ["The remaining notes are on the crystal's structure and ground state.", "r²SCAN puts the magnetic metals Cr, Fe and Co too low in energy beside many of their compounds, so one that has been made can seem unstable, most of all where that element is among its competing phases.", "r²SCAN can give a metal moments that are too large, or that the real one lacks, and can choose the wrong order."], "structure": {"cell": {"a": 3.611, "c": 7.47}, "sites": [["Mo", "2a", 0, 0, 0], ["Fe", "2b", 0, 0, 0.5], ["Fe", "2c", 0, 0.5, 0.25], ["Ni", "2d", 0, 0.5, 0.75]], "relaxed_in": "r²SCAN", "starting_structure": "a calculated one from the Alexandria database"}, "values": {"log_moment_slope_with_log_volume": 1.53, "hydrostatic_bulk_modulus_GPa": 199}, "ground_state": {"method": "r²SCAN", "program": "dft", "energy_above_hull_meV_per_atom": 204, "magnetic_order": "ferrimagnetic"}, "notes_on_the_results": {"notes": ["With 2% less and more volume (steps of 0.02 in ln V), and the shape and atoms relaxed, in the same magnetic order, the pressure changes by +4.20 and −3.78 GPa, which is a bulk modulus of 199 GPa. Each 1% of volume changes a by 0.38% and c by 0.24%.", "The integral of the spin density's size, which is 1.50 μB per atom, changes by −3.00% when squeezed and by +3.13% when stretched, so d ln m/d ln V is 1.53. The net moment changes by −0.035 and +0.034 μB per formula unit."]}, "run_times": {"this_property": ["r²SCAN relaxation in a fixed cell, 7 runs (4 atoms, 4,500 k-points, spin-polarised, 1 step): 16 to 35 s each on 16 vCPUs (Intel Xeon), summing to 2.8 min."]}}